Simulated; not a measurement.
{"property": "capture of carriers at a defect's level", "host": "Hf₀.₅Zr₀.₅O₂ in hafnia's polar orthorhombic form, with Hf and Zr in alternate (001) planes", "formula": "HfZrO4", "space_group": "Pc", "defect": "Al on a site of Zr next to a vacancy of O", "symbol": "Al_Zr–v_O", "level": "(+2/+1)", "lies_on": "site 4 of O's 4 kinds (2 Hf and 2 Zr at a mean 2.19 Å in the crystal)", "method": "Every value is calculated by DFT, and not measured, in our plane-wave PAW DFT code. Each is under its method's name: the screened hybrid HSE06; DD-r²SCAN, which is r²SCAN with a share of 1/ε∞ = 0.205 of unscreened exact exchange; the middle-range hybrid HISS; or plain r²SCAN, whose gap is too narrow. The cell has 144 sites, on r²SCAN's lattice, with one mean-value k-point and smooth cutoffs centred on 510 eV (HSE06 and HISS) and 540 eV (DD-r²SCAN and r²SCAN). Each charge's start came from a search of many sites, shapes and spins in r²SCAN and HSE06, on an earlier build. HSE06 relaxed those starts. To find two states that a downhill path joins, one charge's structure is then given the other charge and relaxed. Each method relaxed both states at those spins, and followed each along the line through the minima, with closed shells kept unpolarised. Lower electronic states were searched for at both minima's structures, and not at the other points. The points take a looser SCF tolerance than the default, which moved a test's energy by under 0.2 meV. Where the carrier leaves its orbital on the defect, the difference of the two curves is extended as a straight line. Levels have Kumagai and Oba's correction (Phys. Rev. B 89, 195205), and count from that method's own band edges. The ions beyond the cell are added, as a second vibration that a point charge displaces, to the relaxation energies, Huang–Rhys factors, light, barriers and cross-sections. Cross-sections follow Alkauskas, Yan and Van de Walle (Phys. Rev. B 90, 075202), on each method's anharmonic curves. All take HSE06's electron–phonon coupling with the bands within 26 meV of the edge, uncorrected for the cell's charge, and a point charge's Sommerfeld factor at HSE06's harmonic mean mass. That analysis is by our own code. There is no spin–orbit coupling, dispersion term, vibrational entropy or narrowing of the gap by vibrations.", "lab_check": {"result": "This kind missed most of the marks that were set before it was compared with measurements. Only its levels passed. The figures are HSE06's, mostly for Si, Ge and GaN, and no gate oxide or silicon nitride was checked.", "levels": "Passed in HSE06 and DD-r²SCAN, and missed in the other two. 55 of 57 were found, and missed by 0.13 eV on average (10% of the gap), and by up to 0.67. DD-r²SCAN's missed by 0.13, HISS's by 0.18 and r²SCAN's by 0.28. Differences within a host missed by 0.14 eV, which is 90% of their mean size, though those over 0.2 eV had the right sign in 93% of pairs. The only three in oxides (Ga₂O₃ and ZnO) were all about 0.4 eV too shallow (34 to 71% of their depth). HSE06's gaps of GaN and AlN are 8% too narrow, and the other hybrids' 5 to 16% too wide. Oxides' gaps may be further off.", "relaxation_energies": "Missed. 20 were too large by 0.17 eV on average (53% of the measured mean), as an offset and not a factor, and the other hybrids' were larger still. In GaN about 0.07 eV of that comes from how the measured ones are defined. Changes within a host were good to 28%, and those over 0.1 eV had the right sign in 96% of pairs. Ten phonon energies were 37% too low, largely as they leave out the ions beyond the cell.", "light": "Missed. All 16 energies were too low, by 0.45 eV on average (17%; DD-r²SCAN's missed by 12% and HISS's by 11%) and by up to 1.3 in ZnO, though changes over 0.2 eV within a host all had the right sign. Ten widths in GaN were within 11% on average, but their order was unreliable.", "cross_sections": "Missed badly. 30 of 44 got a value. The 16 that release under three times their relaxation energy were off by a median factor of 10, and by up to 10⁵. The other 14 were off by a median factor of about 6,000, and by up to 10¹⁰ or more, nearly all too low, as were all 7 at attractive centres.", "barriers": "Missed. The cross-sections' own had a value for only 11, which missed by 0.02 eV on average, or as much as their size. Of the 16 classical barriers on the curves, 8 were under 0.1 eV, and the rest were 0.12 to 2.3 eV. So a high barrier or a small cross-section here doesn't show that the real capture is slow."}, "known_error": "A random sample, of 69 levels of 25 defects, was repeated in HSE06 in a cell about twice as large, at one k-point. In gaps over 2 eV the levels moved by 0.3% of the gap on average, the relaxation energies by 1.5% of their mean and the barriers by 5% of theirs. In narrower gaps those were 1.3%, 7% and 27%, the last mostly in a few cases. Cross-sections typically moved under twofold, but at worst by over 10⁵ (in Ge). By the later, fuller set of those repeats, about one in nine distances between the minima, and one in seven Huang–Rhys factors, moved by 10% or more. Searching 26 crossings in all coordinates changed their barriers by about 20% of their mean, and lowered 5 by over 0.1 eV. In a small cell, VASP's HSE06 repeated 172 sums of the two relaxation energies to 0.3% of their mean in the wider gaps, and to 0.5% in the narrower. In one more it ended in another electronic state, and was 55% higher. A barrier that rests on an extended curve is rough. Searching 61 defects again, with three times the random moves, found a lower state at 7 of their 183 stable charges (4%).", "definitions": "Q is the mass-weighted distance along the straight line from the higher charge's minimum (x = 0) to the lower's (x = 1). A charge's relaxation energy is its energy at the other's structure above its own minimum. Its phonon energy is from the cell's curvature along Q about that minimum, and its Huang–Rhys factor counts the phonons in its relaxation. A barrier on the curves is the least classical energy at which the two states meet, with the carrier at its band's edge. Tunnelling or a crossing off the line can make a real activation energy far lower, and a repulsive centre's field adds to it. Marcus's is (released − λ)²/4λ, for the mean relaxation energy λ, where the two are within twofold. A capture is inverted if it releases more than the final charge's relaxation energy. Light's energies are vertical ones, between the level and that band's edge. They're given where they lie in the gap and both charges keep the carrier on the defect, and don't show that it glows. A width is at half height, for a Gaussian. It takes one vibration along the line for all those in the cell, and so is narrower than they would give wherever soft and stiff ones both take part. A cross-section is for direct capture by many phonons alone, into one final structure, and is the coefficient over √(3kT/m), with the density-of-states mass. It leaves out capture through excited or hydrogen-like states, other vibrations, Auger capture and light, so a real one can be far larger. The carrier is taken to be in its band, though many oxides trap holes by themselves. A host's atom between the sites, with an empty site beside it, has sometimes just swung aside by about 1 Å, with its bonds whole. A small v is a vacancy.", "notes_with_values_in_HSE06_unless_they_name_another_method": ["In this host HSE06 traps a hole with no defect, about 0.35 eV from its band's edge. So a defect binds one only by as much as its level is deeper than that.", "Some of these results are doubtful; see the notes after them."], "band_gap_eV": {"HSE06": 5.62, "DD-r²SCAN": 6.33, "HISS": 6.49, "r²SCAN": 4.47}, "level_above_valence_band_eV": {"HSE06": 0.81, "DD-r²SCAN": 1.23, "HISS": 1.35, "r²SCAN": 0.15}, "distance_between_the_minima_u½Å": {"HSE06": 3.39, "DD-r²SCAN": 3.44, "HISS": 3.48, "r²SCAN": 2.99}, "longest_move_of_an_atom_Å": {"HSE06": 0.22, "DD-r²SCAN": 0.23, "HISS": 0.24, "r²SCAN": 0.19}, "part_of_each_relaxation_energy_from_ions_beyond_the_cell_eV": 0.29, "states": [{"charge": 2, "net_spin_μB": 1, "structure_in_HSE06": "One Al lies 0.33 Å from a 7-fold site of Zr, with 6 O at 1.91 to 1.97 Å. A 4-fold site of O is empty, 2.54 Å from the Al.", "relaxation_is_a_rough_one_from_an_extended_curve_in": "HSE06 and r²SCAN", "relaxation_energy_eV": {"HSE06": 1.3, "DD-r²SCAN": 1.37, "HISS": 1.56, "r²SCAN": 1.0}, "phonon_energy_meV": {"HSE06": 28, "DD-r²SCAN": 29, "HISS": 30, "r²SCAN": 27}, "Huang_Rhys_factor": {"HSE06": 40.0, "DD-r²SCAN": 41.0, "HISS": 46.0, "r²SCAN": 30.0}}, {"charge": 1, "net_spin_μB": 0, "structure_in_HSE06": "One Al lies on a 7-fold site of Zr, with 6 O at 1.90 to 2.13 Å. A 4-fold site of O is empty, 2.51 Å from the Al.", "relaxation_energy_eV": {"HSE06": 1.56, "DD-r²SCAN": 1.59, "HISS": 1.65, "r²SCAN": 1.36}, "phonon_energy_meV": {"HSE06": 33, "DD-r²SCAN": 33, "HISS": 33, "r²SCAN": 34}, "Huang_Rhys_factor": {"HSE06": 42.0, "DD-r²SCAN": 43.0, "HISS": 45.0, "r²SCAN": 35.0}}], "electron_capture": {"reaction": "Al_Zr–v_O(+2) + e⁻ → Al_Zr–v_O(+1)", "centre": "attractive", "energy_released_eV": {"HSE06": 4.81, "DD-r²SCAN": 5.1, "HISS": 5.15, "r²SCAN": 4.32}, "Marcus's_barrier_eV": {"HSE06": 2.0, "DD-r²SCAN": 2.22, "HISS": 1.95, "r²SCAN": 2.09}, "emitted_light_eV": {"HSE06": 3.25, "DD-r²SCAN": 3.51, "HISS": 3.5, "r²SCAN": 2.96}, "its_width_at_0_K_eV": {"HSE06": 0.58, "DD-r²SCAN": 0.58, "HISS": 0.59, "r²SCAN": 0.58}, "doubts_on_the_cross_section": "In HSE06 the capture releases over three times its relaxation energy, where one vibration gives far too little, and other routes usually take over. An attractive centre often captures much faster through its hydrogen-like states.", "direct_multiphonon_cross_section_at_300_K_cm²": {"HSE06": "under 1e-24", "DD-r²SCAN": "under 1e-24", "HISS": "under 1e-24", "r²SCAN": "under 1e-24"}, "in_HSE06": {"coupling_eV_per_u½Å": 0.005, "coupling_taken_at": "Al_Zr–v_O(+2)", "Sommerfeld_factor_at_300_K": 18.0}}, "hole_capture": {"reaction": "Al_Zr–v_O(+1) + h⁺ → Al_Zr–v_O(+2)", "centre": "repulsive", "energy_released_eV": {"HSE06": 0.81, "DD-r²SCAN": 1.23, "HISS": 1.35, "r²SCAN": 0.15}, "barrier_rests_on_an_extended_curve_in": "HSE06, DD-r²SCAN and r²SCAN", "barrier_on_the_curves_eV": {"HSE06": 0.05, "DD-r²SCAN": 0.01, "HISS": 0.01}, "Marcus's_barrier_eV": {"HSE06": 0.07, "DD-r²SCAN": 0.01, "HISS": 0.01, "r²SCAN": 0.23}, "absorbed_light_that_frees_the_carrier_eV": {"HSE06": 2.37, "DD-r²SCAN": 2.82, "HISS": 3.0, "r²SCAN": 1.51}, "direct_multiphonon_cross_section_at_300_K_cm²": {"HSE06": 9e-17, "DD-r²SCAN": 4.9e-16, "HISS": 4.6e-16, "r²SCAN": 2e-19}, "its_range_among_the_hybrids_in_decades": 0.7, "in_HSE06": {"coupling_eV_per_u½Å": 0.034, "coupling_taken_at": "Al_Zr–v_O(+2)", "Sommerfeld_factor_at_300_K": 0.016, "coefficient_at_300_K_cm³_per_s": 6.6e-10, "cross_section_cm²": {"150 K": 1.7e-17, "450 K": 2e-16}, "its_activation_energy_near_300_K_eV": 0.06}}, "agreement_between_methods": {"the_level_lies": {"in the gap's lower half": "HSE06, DD-r²SCAN, HISS and r²SCAN"}, "the_lower_barrier_on_the_curves_is": {"the hole's": "HSE06, DD-r²SCAN, HISS and r²SCAN"}, "the_electron's_capture_is": {"inverted": "HSE06, DD-r²SCAN, HISS and r²SCAN"}, "the_hole's_capture_is": {"not inverted": "HSE06, DD-r²SCAN, HISS and r²SCAN"}, "range_of_λ_among_the_hybrids_as_percent_of_its_mean": 12}, "atoms_in_HSE06": {"orbital_that_takes_the_carrier": "By Löwdin's projections at x = 0.5 and one k-point, which can make like atoms differ, it has 65% on O4 (mostly p), 12% on O6 (mostly p) and 8% on O10 (mostly p), and 3% on the half of the atoms that is furthest from the defect.", "bonds_and_near_distances_that_change_most_Å_from_+2_to_+1": ["Zr4–O4 2.489 → 2.186", "Hf3–O4 2.351 → 2.148", "Zr2–O2 2.595 → 2.795", "O3–Al1 1.944 → 2.125", "Zr3–O10 2.293 → 2.159", "O11–Hf3 2.206 → 2.331", "Hf1–Al1 4.365 → 4.246", "Zr1–Al1 3.899 → 3.968", "Hf2–Al1 3.693 → 3.723"], "shortest_distances_between_a_vacancy's_neighbours_Å": ["Hf–Zr 3.70 → 3.69 (3.42 in the perfect crystal)", "Hf–Al 3.69 → 3.72 (3.48 in the perfect crystal)", "Hf–Hf 3.80 → 3.79 (3.53 in the perfect crystal)", "Zr–Hf 3.88 → 3.86 (3.48 in the perfect crystal)", "Zr–Al 3.90 → 3.97 (3.54 in the perfect crystal)", "Hf–Al 4.37 → 4.25 (3.91 in the perfect crystal)"], "columns": "atom | place at x = 0, in Å from the defect's middle | move to x = 1, in Å | moments at x = 0 and 1, in μB | Bader charges likewise", "nearest_atoms": ["Al1 | -0.91 -0.48 0.75 | 0.07 -0.18 -0.10 | 0.01 0.00 | 2.59 2.59", "O1 | -1.22 -1.49 2.35 | -0.01 -0.03 -0.04 | 0.00 0.00 | -1.47 -1.47", "O2 | -1.41 0.66 -0.70 | 0.12 -0.12 -0.05 | 0.00 0.00 | -1.48 -1.48", "O3 | -1.97 0.79 1.78 | 0.01 -0.01 -0.04 | 0.00 0.00 | -1.46 -1.43", "O4 | 0.07 -1.88 -0.20 | 0.11 -0.15 0.00 | 0.75 0.00 | -0.96 -1.49", "O5 | 0.62 0.50 1.50 | 0.04 -0.04 0.00 | 0.00 0.00 | -1.49 -1.47", "O6 | -2.33 -1.54 -0.11 | -0.10 0.01 -0.01 | 0.13 0.00 | -1.37 -1.43", "O7 | 0.71 0.46 -2.99 | 0.01 -0.01 -0.02 | 0.00 0.00 | -1.41 -1.41", "Hf1 | 2.39 -0.60 -2.10 | 0.02 -0.01 0.02 | 0.00 0.00 | 2.74 2.74", "Hf2 | -0.42 1.94 -2.00 | 0.01 -0.02 0.00 | 0.00 0.00 | 2.76 2.75", "O8 | 0.30 2.75 -0.23 | 0.00 -0.01 0.00 | 0.00 0.00 | -1.38 -1.39", "Zr1 | 2.08 2.03 0.73 | 0.01 -0.01 -0.01 | 0.00 0.00 | 2.73 2.73", "O9 | 3.39 0.84 -0.76 | 0.00 0.03 0.00 | 0.00 0.00 | -1.41 -1.42", "O10 | 2.64 -1.49 -0.24 | 0.18 0.00 -0.01 | 0.07 0.00 | -1.34 -1.36", "Zr2 | -3.29 1.89 0.59 | -0.01 0.01 0.03 | 0.00 0.00 | 2.75 2.74", "Hf3 | -0.36 -3.24 -2.06 | 0.03 0.07 0.12 | 0.00 0.00 | 2.79 2.79", "Zr3 | 4.57 -0.51 0.52 | 0.02 -0.01 -0.01 | 0.00 0.00 | 2.74 2.75", "Zr4 | 2.00 -3.23 0.61 | -0.09 0.09 -0.06 | 0.00 0.00 | 2.74 2.75", "O11 | -1.93 -4.21 -3.27 | -0.01 -0.01 0.01 | 0.00 0.00 | -1.38 -1.38"]}, "curves_in_HSE06": {"columns": "x | Q in u½Å | the cell's energy in eV above its own minimum, of Al_Zr–v_O(+2) | of Al_Zr–v_O(+1). Brackets mark a point that the curve leaves out, as one charge's electrons are changing their state there or before it, and a dash one that wasn't obtained.", "points": ["-1.50 | -5.07 | 2.619 | 7.148", "-1.12 | -3.79 | 1.414 | 5.224", "-0.74 | -2.52 | 0.609 | 3.619", "-0.37 | -1.24 | 0.144 | 2.285", "0.00 | 0.00 | 0.000 | 1.271", "0.25 | 0.85 | 0.065 | 0.736", "0.50 | 1.69 | 0.258 | 0.338", "0.75 | 2.54 | 0.568 | 0.088", "1.00 | 3.39 | (0.934) | 0.000", "1.32 | 4.47 | (1.163) | 0.158", "1.61 | 5.47 | – | 0.623", "1.90 | 6.43 | – | 1.427", "2.18 | 7.39 | – | 2.633"]}, "host_crystal": {"primitive_cell_Å": ["0.0000 5.0511 0.0000", "-0.0077 0.0000 5.0781", "5.2654 0.0000 -0.0080"], "supercell_matrix": [[-2, 1, -1], [1, -2, -1], [-1, -2, 1]], "nearest_image_Å": 12.5, "means_over_directions_in_r²SCAN": {"optical_permittivity": 4.88, "static_permittivity": 23.6, "mean_longitudinal_optical_phonon_meV": 83}, "masses_of_one_band_and_valley_in_HSE06": {"electron": {"density_of_states": 1.8, "harmonic_mean": 1.8}, "hole": {"density_of_states": 2.5, "harmonic_mean": 1.7}}}, "notes_on_the_results": {"notes_with_values_in_HSE06_unless_they_name_another_method": ["This Al_Zr–v_O(+1) lies 0.11 eV above the lowest that was found at that charge, which lies on site 1 of O's 4 kinds (1 Hf and 2 Zr at a mean 2.11 Å in the crystal). The level between the two charges' lowest states, which needs a change of site, is at 0.70 eV from the valence band's edge.", "In DD-r²SCAN the carrier changes its orbital on the defect between the minima. The curves keep to one orbital, so barriers beyond that change are less sure."]}, "run_times": ["HSE06 relaxation and search for lower electronic states in our DFT code, 4 runs (143 atoms): 27 to 52 s each on one H100.", "HSE06 in our DFT code: both charges' relaxations, the points of both curves, and the searches for lower electronic states (143 atoms): 206 s on one H100.", "HSE06 relaxation of the perfect supercell, and band edges in the primitive cell, in our DFT code (144 atoms): 24 s on one H200.", "HSE06 electron–phonon couplings with the band edges in our DFT code (143 atoms): 154 s on one H100.", "DD-r²SCAN in our DFT code: both charges' relaxations, the points of both curves, and the searches for lower electronic states (143 atoms): 257 s on one H100.", "DD-r²SCAN relaxation of the perfect supercell, and band edges in the primitive cell, in our DFT code (144 atoms): 24 s on one H200.", "HISS in our DFT code: both charges' relaxations, the points of both curves, and the searches for lower electronic states (143 atoms): 353 s on one H100.", "HISS relaxation of the perfect supercell, and band edges in the primitive cell, in our DFT code (144 atoms): 34 s on one H200.", "r²SCAN in our DFT code: both charges' relaxations, the points of both curves, and the searches for lower electronic states (143 atoms): 879 s on 32 vCPUs (Intel Xeon 6975P-C).", "r²SCAN relaxation of the perfect supercell, and band edges in the primitive cell, in our DFT code (144 atoms): 17 s on 32 vCPUs (AMD EPYC)."]}